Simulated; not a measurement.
{"formula": "BiTaO4", "space_group": "Pnc2", "property": "elastic stiffness", "method": {"name": "r²SCAN, from the stresses under strains of about 1% with the atoms relaxed, at 0 K", "program": "dft", "known_error": "In our tests of r²SCAN on semiconductors and insulators without moments, the bulk modulus was typically 6% from the measured one (167 crystals), and the shear modulus 4%, mostly too high (57)."}, "notes": ["The constants are the independent ones, in Voigt's notation, with x along a and y in the plane of a and b.", "The first three moduli are a polycrystal's, as Hill's means of Reuss's and Voigt's bounds, and they give the sound speeds and the Debye temperature. The hydrostatic bulk modulus is a single crystal's, in the limit of zero pressure. The minimum conductivity is Cahill's estimate of what vibrations alone would carry in the same solid fully disordered, at high temperature, and isn't the crystal's.", "An elastically stable crystal can still have unstable vibrations.", "The values leave out spin–orbit coupling.", "The remaining notes are on the crystal's structure and ground state.", "With spin–orbit coupling a gap in r²SCAN is usually too narrow, so it needn't be nearer the real one than the gap without."], "caution": "Some of these results are doubtful; see the notes after them.", "values": {"bulk_modulus_GPa": 109, "shear_modulus_GPa": 37.3, "young_modulus_GPa": 101, "poisson_ratio": 0.35, "elastically_stable": true, "elastic_constants_GPa": {"C11": 184, "C12": 117, "C13": 46.9, "C22": 204, "C23": 90.5, "C33": 143, "C44": 28.5, "C55": 15.5, "C66": 82.5}, "density_g_per_cm3": 9.16, "hydrostatic_bulk_modulus_GPa": 103, "bulk_modulus_bounds_GPa": [103, 116], "shear_modulus_bounds_GPa": [30.9, 43.7], "universal_anisotropy_index": 2.2, "bulk_over_shear_modulus": 2.93, "young_moduli_along_x_y_z_GPa": [116, 101, 103], "linear_compressibilities_along_x_y_z_per_TPa": [3.9, 0.19, 5.58], "longitudinal_sound_speed_km_per_s": 4.17, "transverse_sound_speed_km_per_s": 2.02, "mean_sound_speed_km_per_s": 2.27, "debye_temperature_K": 282, "minimum_lattice_thermal_conductivity_W_per_m_K": 0.8}, "measured": ["Measured on BiTaO4 (phase not stated): density 9.149 g/cm³ (from XRD lattice parameters)."], "structure": {"cell": {"a": 5.431, "b": 5.301, "c": 5.718}, "sites": [["Bi", "2a", 0, 0, 0], ["Ta", "2b", 0.5, 0, 0.3983], ["O", "4c", 0.2023, 0.1644, 0.3031], ["O", "4c", 0.3573, 0.742, 0.1037]], "relaxed_in": "r²SCAN", "starting_structure": "a calculated one from the Alexandria database"}, "ground_state": {"method": "r²SCAN", "program": "dft", "energy_above_hull_meV_per_atom": 61, "magnetic_order": "none"}, "notes_on_the_results": {"notes": ["The crystal is so anisotropic that its polycrystal's shear modulus, and what follows from that, is only a rough guide.", "The remaining notes are on the crystal's structure and ground state.", "The crystal lies 61 meV per atom above another structure of this formula, a measured one (COD 1532721) in space group Pnna.", "Without spin–orbit coupling, a wide gap in r²SCAN of an oxide of Bi is typically within about 10% of the measured edge of absorption."]}, "run_times": {"this_property": ["r²SCAN relaxation in a fixed cell for the elastic constants, 6 runs (12 atoms, 120 k-points): from 19 s (6 steps) to 26 s (8 steps) on 16 vCPUs (AMD EPYC), summing to 2.2 min.", "r²SCAN relaxation in a fixed cell for the elastic constants (12 atoms, 120 k-points, 1 step): 15 s on 4 vCPUs (AMD EPYC).", "Together these used 36 vCPU-minutes."]}}